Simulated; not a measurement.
{"formula": "MgPb2As2", "space_group": "Cmc2_1", "property": "Bader charges", "method": {"name": "r²SCAN+rVV10, with Bader's analysis of the density", "program": "our DFT code", "known_error": "In our tests on over 100 crystals, our DFT code's and VASP's mean charges of an element differed by 0.01 e in the median, and by about 0.3 e at most, in perchlorates, where our DFT code's match a calculation with all the electrons."}, "notes": ["Sites are numbered by element in the order of the structure's list, and are given only where an element's atoms differ by 0.05 e or more.", "A Bader charge is not an oxidation state: in a salt it's usually smaller, and in an alloy it also counts how the atoms share the space.", "Our own script averages the atoms' charges, and gives any maximum of the density on a bond between two like atoms of a non-metal or metalloid to those atoms.", "The values leave out spin–orbit coupling.", "The remaining notes are on the crystal's structure and ground state.", "Without spin–orbit coupling, the gap in r²SCAN+rVV10 of a compound of Pb, Bi or Po can be far wider than the real one, as it is in PbTe and Bi₂Te₃.", "With spin–orbit coupling a gap in r²SCAN+rVV10 is usually too narrow, so it needn't be nearer the real one than the gap without."], "caution": "The crystal's structure or ground state is in some doubt; see the notes after the results.", "values": {"mean_charges_e": {"Mg": 1.59, "Pb": 0.57, "As": -1.36}, "charges_of_unlike_sites_e": {"Pb1": 0.66, "Pb2": 0.47}, "mean_basin_volumes_Å3": {"Mg": 6.9, "Pb": 29.5, "As": 34.9}}, "structure": {"cell": {"a": 4.261, "b": 14.997, "c": 8.491}, "sites": [["Mg", "4a", 0, 0.097, 0], ["Pb", "4a", 0, 0.3224, 0.1834], ["Pb", "4a", 0, 0.4125, 0.8258], ["As", "4a", 0, 0.0255, 0.719], ["As", "4a", 0, 0.2988, 0.5485]], "relaxed_in": "r²SCAN+rVV10", "starting_structure": "a calculated one from the Open Quantum Materials Database"}, "ground_state": {"method": "r²SCAN+rVV10", "program": "our DFT code", "energy_above_hull_meV_per_atom": 55, "magnetic_order": "none"}, "notes_on_the_results": {"notes": ["The remaining notes are on the crystal's structure and ground state.", "The crystal's relaxation moved far from the starting structure.", "Spin–orbit coupling takes the ground state's density of states at the Fermi level from 0.00 to 0.03 per eV per atom."]}, "run_times": {"this_property": ["Our DFT code, r²SCAN+rVV10 single point with Bader charges (10 atoms, 144 k-points): 51 s on 4 vCPUs (Intel Xeon)."]}}